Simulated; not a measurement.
{"formula": "PtAu2Sn2Sb2", "space_group": "C2/m", "property": "electric field gradients and quadrupole couplings", "method": {"name": "r²SCAN", "program": "dft", "known_error": "These runs use's own PAW data, which differ from the ground state's."}, "notes": ["The gradients are for atoms at rest. Vzz is the tensor's principal value of largest size. A coupling is the size of eQVzz/h, for the isotope's tabulated quadrupole moment Q (Stone, IAEA, INDC(NDS)-0833, 2021).", "Spin–orbit coupling is left out, which can move the gradients at and beside Pt, Au, Sn and Sb. In our tests it moved some heavy elements' by next to nothing, and Bi's in Bi₂Se₃ by over half.", "We haven't compared a gradient at Pt with measurement, so the known error doesn't cover it."], "caution": "Some of these results are doubtful; see the notes after them.", "structure": {"cell": {"a": 12.838, "b": 4.296, "c": 7.016, "beta": 122.46}, "sites": [["Pt", "2a", 0, 0, 0], ["Au", "4i", 0.2702, 0, 0.285], ["Sn", "4i", 0.373, 0, 0.0255], ["Sb", "4i", 0.1028, 0, 0.4525]], "relaxed_in": "r²SCAN", "starting_structure": "a calculated one from the Alexandria database"}, "values": {"sites": {"Pt": {"Vzz_1e21_V_per_m2": -1.5, "asymmetry": 0.14}, "Au": {"Vzz_1e21_V_per_m2": 5.5, "asymmetry": 0.42, "Vzz_axis": "towards a neighbouring Sn", "isotope": "197Au", "quadrupole_coupling_size_MHz": 72.7, "highest_NQR_line_MHz": 37.4}, "Sn": {"Vzz_1e21_V_per_m2": 18.0, "asymmetry": 0.04}, "Sb": {"Vzz_1e21_V_per_m2": 8.36, "asymmetry": 0.16, "isotope": "121Sb", "quadrupole_coupling_size_MHz": 110, "highest_NQR_line_MHz": 32.8}}}, "ground_state": {"method": "r²SCAN", "program": "dft", "energy_above_hull_meV_per_atom": 77, "magnetic_order": "none"}, "notes_on_the_results": {"notes": ["By Löwdin's projections in the DFT code, Au's d orbitals hold 9.60 electrons, and dxy + dx²−y² − (dxz + dyz)/2 − dz² is −0.01, with z along the axis of Vzz. These counts move charge from anions to cations, so they compare only between sites with like neighbours, and to about 0.03 electron. A positive imbalance makes Vzz more positive, but uneven p orbitals, which aren't counted, often outweigh it.", "The gradient at Pt is what is left of large parts that cancel.", "The gradient at Au is less sure than the known error says. Those of linear gold(I) were 11 to 38% too small, and those of square-planar gold(III) up to 1.9 mm/s off, most of all where the measured one is near zero.", "At Pt, Sn and Sb, a coarser mesh of k-points may change the gradient by up to a quarter, or by 0.04 × 10²¹ V/m² where it is small."]}, "run_times": {"this_property": ["r²SCAN single point with electric field gradients (7 atoms, 2,400 k-points): 78 s on 16 vCPUs (Intel Xeon).", "r²SCAN single point with electric field gradients on a coarser k-mesh as a check (7 atoms, 1,215 k-points): 2.1 min on 4 vCPUs (Intel Xeon).", "r²SCAN single point (7 atoms, 576 k-points): 16 s on 16 vCPUs (AMD EPYC).", "Together these used 33 vCPU-minutes."]}}